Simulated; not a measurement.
{"formula": "WHBr6", "space_group": "P-1", "property": "band gap", "method": {"name": "HSE06, without phonons or spin–orbit coupling", "program": "dft", "known_error": "In our one test on a magnet of a 4d or 5d metal HSE06's gap was about 2 eV wider than the measured one, and in 44 magnetic insulators of 3d metals it missed by 0.7 eV on average."}, "notes": ["Whether the gap is direct is judged in the zone of the magnetic cell, which is twice as large as the crystal's primitive cell and folds its bands.", "Spin–orbit coupling, which is left out, may change this gap.", "An atomic sphere holds only a third to three quarters of a 4d or 5d ion's spin.", "The remaining notes are on the crystal's structure and ground state.", "The magnetic orders were compared without spin–orbit coupling, which is strong on W, and can change which is lowest.", "r²SCAN+U+rVV10 can choose the wrong magnetic order, or give one to a crystal that really has none."], "caution": "The crystal's structure or ground state is in some doubt; see the notes after the results.", "values": {"band_gap_eV": 1.04, "gap_type": "indirect", "least_direct_gap_eV": 1.18, "band_gap_with_spin_orbit_eV": null, "sizes_of_the_largest_moments_within_atomic_spheres_μB": {"W": 0.63}}, "structure": {"cell": {"a": 6.492, "b": 6.447, "c": 6.922, "alpha": 91.15, "beta": 115.12, "gamma": 119.69}, "sites": [["W", "1a", 0, 0, 0], ["H", "1d", 0.5, 0, 0], ["Br", "2i", 0.1424, 0.235, 0.7545], ["Br", "2i", 0.1649, 0.3923, 0.247], ["Br", "2i", 0.4779, 0.0745, 0.2251]], "relaxed_in": "r²SCAN+U+rVV10 (U = 3 eV on W)", "starting_structure": "a calculated one from the Alexandria database"}, "ground_state": {"method": "r²SCAN+U+rVV10", "program": "dft", "energy_above_hull_meV_per_atom": 23, "band_gap_eV": 0.95, "band_gap_with_spin_orbit_eV": 0.86, "magnetic_order": "antiferromagnetic"}, "notes_on_the_results": {"notes": ["HSE06 with spin–orbit coupling isn't set up here for magnets. The change that the coupling makes in r²SCAN+U+rVV10 would leave a gap of 0.95 eV, but what it does to this partly filled shell there needn't hold in HSE06.", "The remaining notes are on the crystal's structure and ground state.", "The gap in r²SCAN+U+rVV10 may be too narrow, but a U on Mo or W can also open a gap in a crystal that is really a metal."]}, "run_times": {"this_property": ["HSE06 single point with band energies, 2 runs (16 atoms, 18 k-points, bands at 8 k-points, spin-polarised): 31 to 56 s each on 16 vCPUs (Intel Xeon).", "PBEsol+U single point, 2 runs (16 atoms, 8 k-points, spin-polarised): 5 to 14 s each on 4 vCPUs (Intel Xeon).", "PBEsol+U search for the lowest filling of the orbitals (16 atoms, 8 k-points, spin-polarised, light settings): 90 s on 4 vCPUs (Intel Xeon).", "Together these used 30 vCPU-minutes."]}}